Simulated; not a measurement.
{"formula": "RbNaInF5", "space_group": "C2/c", "property": "relaxed structure and formation energy", "method": {"name": "r²SCAN", "program": "dft", "known_error": "On oxides and halides in our tests, it missed measured formation enthalpies by 0.07 eV per atom and volumes by 1% on average. Its competing phases and elements may have used any of our builds. Put on one zero, their energies agreed within 0.13 meV per atom in nine of ten, but about one magnetic run in fifty ended in another state."}, "notes": ["A learned potential took the relaxation's first steps, and DFT finished it. No distortion of lower symmetry was looked for, except any that an order of spins or orbitals brings, so the crystal may be unstable against one.", "The hull is built from a list of measured and predicted phases of these elements, in the same method. Most of those were relaxed by a learned potential and then loosely by DFT, which in a few left the potential's cell as it was.", "A label such as F1 counts that element's sites, in the structure's order.", "The formation energy is relative to bcc Rb, bcc Na, tetragonal In and F₂ molecules.", "Our list of phases has no other structure of this formula, so none was compared.", "The gap of a halide in r²SCAN is typically 25 to 35% too narrow, by our tests."], "structure": {"cell": {"a": 7.158, "b": 10.484, "c": 8.038, "beta": 108.89}, "sites": [["Rb", "4e", 0, 0.3348, 0.25], ["Na", "4e", 0, 0.6814, 0.25], ["In", "4a", 0, 0, 0], ["F", "4e", 0, 0.062, 0.25], ["F", "8f", 0.0883, 0.1833, 0.5843], ["F", "8f", 0.2074, 0.4463, 0.9356]], "relaxed_in": "r²SCAN", "before_relaxation": {"source": "a calculated one from the Alexandria database", "space_group": "C2/c", "cell": {"a": 7.225, "b": 10.655, "c": 8.171, "beta": 108.66}, "sites": [["Rb", "4e", 0, 0.3344, 0.25], ["Na", "4e", 0, 0.6817, 0.25], ["In", "4a", 0, 0, 0], ["F", "4e", 0, 0.0624, 0.25], ["F", "8f", 0.0877, 0.1831, 0.584], ["F", "8f", 0.2065, 0.4465, 0.9347]]}}, "values": {"formation_energy_eV_per_atom": -2.929, "energy_above_hull_meV_per_atom": 43, "cohesive_energy_eV_per_atom": 4.01, "band_gap_eV": 5.88, "gap_is_direct": false, "least_direct_gap_eV": 5.94, "density_g_per_cm3": 3.7, "volume_Å3_per_atom": 17.83, "magnetic_order": "none", "dimensions_of_bonding": 3, "is_polar": false, "nearest_neighbours_Å": {"In–F": 2.07, "Na–F": 2.17, "Rb–F": 2.82}, "neighbours": {"Rb": "9 F (7 at 2.82 to 3.01 and 2 at 3.52 Å) [2 more F at 4.16 Å]", "Na": "4 F (2 at 2.17 and 2 at 2.19 Å) [NaF₄ tetrahedron, angles 99 to 123°]", "In": "6 F (4 at 2.07 and 2 at 2.11 Å) [InF₆ octahedron, angles 86 to 94°]", "F1": "2 In at 2.11 Å (144° apart) and 1 Rb at 2.86 Å", "F2": "1 In at 2.07 Å, 1 Na at 2.17 Å and 2 Rb at 2.82 and 3.01 Å", "F3": "1 In at 2.07 Å, 1 Na at 2.19 Å and 2 Rb at 2.87 and 3.52 Å"}, "shortest_distances_of_other_pairs_Å": {"Rb–Na": 3.63, "Rb–In": 3.9, "Na–In": 3.9}, "lowest_mixture_of_other_formulas": [{"formula": "Rb2NaInF6", "space_group": "Fm-3m", "share_of_atoms": 0.625, "formation_energy_eV_per_atom": -3.015, "structure_is_from": "the Materials Project"}, {"formula": "NaInF4", "space_group": "P2_1", "share_of_atoms": 0.375, "formation_energy_eV_per_atom": -2.9, "structure_is_from": "our own calculations"}], "energy_above_that_mixture_meV_per_atom": 43}, "notes_on_the_results": {"notes": ["Through its 4 F, Na shares corners with 4 In. Through its 6 F, In shares corners with 4 Na and 2 In (In–F–In 144°). That count leaves out Rb.", "No moments survive from a start with parallel spins.", "The band gap is indirect, from the zone-boundary point k = (0.5, 0.5, 0) to Γ. The least direct gap lies at Γ. Here k is in the reciprocal axes of the conventional cell."]}, "run_times": {"relaxation_and_ground_state": ["The learned potential PET-MAD, first guess at the structure, which DFT may not use (16 atoms): 15 s on 4 vCPUs (Intel Xeon).", "r²SCAN single point (16 atoms, 45 k-points, spin-polarised): 27 s on 4 vCPUs (Intel Xeon).", "r²SCAN single point (16 atoms, 144 k-points): 13 s on 16 vCPUs (Intel Xeon).", "r²SCAN relaxation (16 atoms, 45 k-points, 7 steps): 12 s on 16 vCPUs (Intel Xeon).", "r²SCAN single point with band energies, 2 runs (16 atoms, 45 k-points): 9 s (bands at 77 k-points) and 10 s (bands at 35 k-points) on 16 vCPUs (Intel Xeon).", "Together these used 15 vCPU-minutes."]}}